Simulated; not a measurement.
{"formula": "K2FeC4O4", "space_group": "Fddd", "property": "elastic stiffness", "method": {"name": "r²SCAN, from the stresses under strains of about 1% with the atoms relaxed, at 0 K", "program": "dft", "known_error": "In our tests of r²SCAN on semiconductors and insulators without moments, the bulk modulus was typically 6% from the measured one (167 crystals), and the shear modulus 4%, mostly too high (57)."}, "notes": ["The constants are the independent ones, in Voigt's notation, with x along a and y in the plane of a and b.", "The first three moduli are a polycrystal's, as Hill's means of Reuss's and Voigt's bounds, and they give the sound speeds and the Debye temperature. The hydrostatic bulk modulus is a single crystal's, in the limit of zero pressure. The minimum conductivity is Cahill's estimate of what vibrations alone would carry in the same solid fully disordered, at high temperature, and isn't the crystal's.", "An elastically stable crystal can still have unstable vibrations.", "The remaining notes are on the crystal's structure and ground state.", "The gap in r²SCAN is typically 20 to 30% too narrow, by our tests."], "values": {"bulk_modulus_GPa": 23.2, "shear_modulus_GPa": 7.8, "young_modulus_GPa": 21.1, "poisson_ratio": 0.35, "elastically_stable": true, "elastic_constants_GPa": {"C11": 45.5, "C12": 22.2, "C13": 20.6, "C22": 29.3, "C23": 15.8, "C33": 27.5, "C44": 6.1, "C55": 7.0, "C66": 13.4}, "density_g_per_cm3": 2.23, "hydrostatic_bulk_modulus_GPa": 22.1, "bulk_modulus_bounds_GPa": [22.1, 24.4], "shear_modulus_bounds_GPa": [7.4, 8.2], "universal_anisotropy_index": 0.65, "bulk_over_shear_modulus": 2.97, "young_moduli_along_x_y_z_GPa": [24.8, 16.6, 16.4], "linear_compressibilities_along_x_y_z_per_TPa": [1.33, 20.4, 23.7], "longitudinal_sound_speed_km_per_s": 3.88, "transverse_sound_speed_km_per_s": 1.87, "mean_sound_speed_km_per_s": 2.1, "debye_temperature_K": 245, "minimum_lattice_thermal_conductivity_W_per_m_K": 0.65}, "structure": {"origin_choice": 2, "cell": {"a": 5.538, "b": 11.521, "c": 22.958}, "sites": [["K", "16g", 0.125, 0.125, 0.4483], ["Fe", "8a", 0.125, 0.125, 0.125], ["C", "32h", 0.0739, 0.3009, 0.3305], ["O", "32h", 0.0327, 0.2552, 0.9501]], "relaxed_in": "r²SCAN", "starting_structure": "a measured one from the Crystallography Open Database"}, "ground_state": {"method": "r²SCAN", "program": "dft", "energy_above_hull_meV_per_atom": 330, "magnetic_order": "none"}, "run_times": {"this_property": ["r²SCAN relaxation in a fixed cell for the elastic constants, 7 runs (22 atoms, 48 k-points): from 7 s (3 steps) to 21 s (5 steps) on 16 vCPUs, summing to 1.7 min."]}}